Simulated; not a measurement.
{"formula": "PuOF2", "space_group": "C2/c", "property": "magnetic ground state among collinear orders", "method": {"name": "r²SCAN+U (U = 1 eV on Pu)", "program": "dft", "known_error": "Our tests don't give its error for the magnetic order of a compound of Np or Pu, and it can choose the wrong order, or give one to a crystal that really has none."}, "notes": ["The moments are spins alone, and a site's is that within a sphere whose radius is about 0.4 of its atom's shortest bond.", "The values with spin–orbit coupling rest on a further run, with no atom moved and the spins started along c. All the others leave it out. A small change in an actinide's spin doesn't show that the coupling matters little.", "The moments on plutonium are the spins alone, without the orbital moment, which opposes the spin and is usually as large or larger. The real moments on plutonium, and their order, may be quite different, or they may vanish."], "caution": "Some of these results are doubtful; see the notes after them.", "structure": {"cell": {"a": 7.131, "b": 9.203, "c": 4.262, "beta": 111.79}, "sites": [["Pu", "4e", 0, 0.1559, 0.25], ["O", "4e", 0, 0.9127, 0.25], ["F", "8f", 0.1623, 0.3568, 0.5635]], "relaxed_in": "r²SCAN+U (U = 1 eV on Pu)", "starting_structure": "a calculated one from the Alexandria database"}, "values": {"magnetic_order": "ferromagnetic", "kind_of_order_is_decided_in_this_method": false, "net_moment_μB_per_formula_unit": 4.0, "magnetisation_T": 0.72, "site_moments_μB": {"Pu": 3.57, "O": -0.06}, "with_spin_orbit": {"sizes_of_spin_moments_μB": {"Pu": 3.41}, "net_spin_moment_μB_per_formula_unit": 3.85}, "without_it_on_the_same_k_points": {"sizes_of_spin_moments_μB": {"Pu": 3.57}, "net_spin_moment_μB_per_formula_unit": 4.0}, "list_of_orders": [{"order": "parallel spins", "energy_meV_per_magnetic_atom": 0}, {"order": "spins opposed in none of the Pu–Pu pairs at 3.57 Å, half at 3.82 Å, none at 4.26 Å and none at 6.68 Å", "energy_meV_per_magnetic_atom": 0.2}, {"order": "spins opposed in none of the Pu–Pu pairs at 3.57 Å, half at 3.82 Å, none at 4.26 Å and all at 6.68 Å", "energy_meV_per_magnetic_atom": 0.5}, {"order": "spins opposed in none of the Pu–Pu pairs at 3.57 Å, all at 3.82 Å, none at 4.26 Å and none at 6.68 Å", "energy_meV_per_magnetic_atom": 1.0}, {"order": "spins opposed in half of the Pu–Pu pairs at 3.57 Å, none at 3.82 Å, all at 4.26 Å and half at 6.68 Å", "energy_meV_per_magnetic_atom": 21}]}, "ground_state": {"method": "r²SCAN+U", "program": "dft", "energy_above_hull_meV_per_atom": 93}, "notes_on_the_results": {"notes": ["By their coarse meshes of k-points, the list's energies can be several meV off.", "The magnetic order is undecided, since the lowest states are too close to rank with confidence. One of them has opposed spins and no net moment, and the values are for another. The pairs that O bridges at over 140° are Pu–O–Pu at 4.26 Å (147°).", "This is the lowest state found from 12 collinear starts. The list's distances and energies, per Pu, are from rougher runs with fewer k-points, on the structure relaxed from parallel spins. With the full k-points, and relaxed only where that promised a gain, the best other state (spins opposed in none of the pairs at 3.57 Å, half at 3.82 Å, none at 4.26 Å and all at 6.68 Å) lies 0.5 meV per Pu higher. The gap depends on the order: in r²SCAN+U and on the same k-points, another state, with opposed spins and no net moment, has a gap that is 0.12 eV wider. In the rougher runs, an opposed order at +1.0 meV per Pu has a gap in r²SCAN+U that is 0.20 eV wider than parallel spins'. The list leaves out further states, from +11.2 up.", "The electrons with a U may settle in several states, and this is the lowest that a search found in this cell."]}}